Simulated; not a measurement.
{"formula": "BaCa2MnSe4", "space_group": "Cmcm", "property": "Bader charges", "method": {"name": "r²SCAN+rVV10, with Bader's analysis of the density", "program": "our DFT code", "known_error": "In our tests on over 100 crystals, our DFT code's and VASP's mean charges of an element differed by 0.01 e in the median, and by about 0.3 e at most, in perchlorates, where our DFT code's match a calculation with all the electrons."}, "notes": ["Sites are numbered by element in the order of the structure's list, and are given only where an element's atoms differ by 0.05 e or more.", "A Bader charge is not an oxidation state: in a salt it's usually smaller, and in an alloy it also counts how the atoms share the space.", "Our own script averages the atoms' charges, and gives any maximum of the density on a bond between two like atoms of a non-metal or metalloid to those atoms.", "The remaining notes are on the crystal's structure and ground state.", "Without a U, the gap in r²SCAN+rVV10 of a compound with moments on an open d shell can be several times too narrow.", "r²SCAN+rVV10 can choose the wrong magnetic order, or give one to a crystal that really has none."], "structure": {"cell": {"a": 4.242, "b": 14.259, "c": 14.486}, "sites": [["Ba", "4c", 0, 0.1165, 0.25], ["Ca", "8f", 0, 0.3713, 0.0515], ["Mn", "4c", 0, 0.8446, 0.25], ["Se", "4a", 0, 0, 0], ["Se", "4c", 0, 0.4402, 0.25], ["Se", "8f", 0, 0.2643, 0.6176]], "relaxed_in": "r²SCAN+rVV10", "starting_structure": "a calculated one from the Alexandria database"}, "values": {"mean_charges_e": {"Ba": 1.47, "Ca": 1.5, "Mn": 1.04, "Se": -1.38}, "charges_of_unlike_sites_e": {"Se1": -1.47, "Se2": -1.31, "Se3": -1.36}, "mean_basin_volumes_Å3": {"Ba": 27.8, "Ca": 13.9, "Mn": 14.0, "Se": 37.4}}, "ground_state": {"method": "r²SCAN+rVV10", "program": "our DFT code", "energy_above_hull_meV_per_atom": 34, "magnetic_order": "antiferromagnetic"}, "run_times": {"this_property": ["Our DFT code, r²SCAN+rVV10 single point with Bader charges (32 atoms, 48 k-points, spin-polarised): 2.3 min on 16 vCPUs (AMD EPYC)."]}}